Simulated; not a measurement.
{"molecule": "Pd(allyl)(OH)", "what": "How (allyl)(hydroxo)palladium ionises, takes up an electron and breaks into ions, in the gas", "formula": "C3H6OPd", "ligands": {"allyl": "allyl", "OH": "hydroxo"}, "about": "Each species is calculated as one molecule in vacuum, in its lowest form found. Molecules are chosen to fill series, and some have never been made.", "series": ["The ions of Pd(OH)X, in the gas", "The ions of Pd(allyl)X, in the gas", "The ions of Pd(allyl)₂₋ₙ(OH)ₙ, in the gas", "Ions by the loss of X from Pd(OH)X, in the gas", "Ions by the loss of allyl from Pd(allyl)X, in the gas", "Ions by the loss of OH from Pd(OH)X, in the gas", "Ions by the loss of X from Pd(allyl)X, in the gas"], "method": {"program": "PySCF 2.15.1, with density fitting. Our own code converges most of its orbitals, by direct minimisation, moves the atoms, and does some of its sums in a faster order.", "structures": "Relaxed in ωB97X-D3(BJ) and def2-TZVP (def2-SVP on C and H past 12 atoms), with core potentials beyond Kr, and with diffuse s and p functions for an anion. Differences of its forces gave the harmonic vibrations. Hirshfeld's charges and spins rest on spherical, spin-restricted Hartree–Fock atoms in their ground configurations, with fractional fillings.", "search": "A neutral's shapes, conformers and spins were searched with the learned potential OrbMol-v2, and then with DFT. Each ion was relaxed in its likely spins, first in def2-SVP, from the neutral's structure, from forms that the potential proposed and, with up to 8 atoms, from stretched and bent ones. It's the lowest form that any start reached, even if its bonds changed. Other isomers weren't searched for, and may lie lower.", "energies": "Differences of single points on those structures, with all electrons and scalar relativity (X2C), in x2c-TZVPPall with diffuse s, p and d functions (on H, x2c-TZVPall with a diffuse s). Each electronic state is the lowest found in ωB97X-D3(BJ), and the other methods start from it. Open shells are unrestricted, and so is a singlet where that was found to lower it. The main method is ωB97M-V, whose VV10 term is added after convergence, and B2GP-PLYP is a double hybrid. Each species has the spin that is lowest in ωB97M-V, unless all three other functionals put another lower. PBE0, and r²SCAN more so, tend to spread a hole or an extra electron too widely, which makes such ions too stable. An anion counts only if it holds its electron, in ωB97M-V and at its own structure, since the energy of one that doesn't depends on the basis.", "CCSD(T)": "On BHandHLYP's determinant of the same state, in x2c-QZVPPall with diffuse s to f functions (on H, x2c-TZVPPall with diffuse s and p). The empty orbitals are cut to the natural ones with fillings over about 10⁻⁴, and MP2 adds the rest. The valence is correlated, with the outer core of groups 1 to 12 and the filled d shell of groups 13 and 14. It isn't extrapolated to a complete basis.", "shared_terms": "Every method's value includes the same spin–orbit shift, from two-component X2C with Boettger's screening, in a split-valence basis, with 30% exact and 70% non-collinear Slater exchange, whose spin part is scaled where a transition metal's spin would otherwise change. In tests that scaling itself lowered a state by up to 0.14 eV (2% of an ionisation energy), and which states had it isn't recorded. The shift can also miss much of a degenerate level's lowering, which matters most in small radicals of heavy metals. Adiabatic values and thresholds are for 0 K, with the same unscaled zero-point energies. Vertical ones have none. An affinity is positive where the anion lies below the neutral.", "neutrals_whose_search_was_refined_in_PBE0-D3(BJ)_in_dft": ["Pd(allyl)(OH)", "allyl", "Pd(allyl)", "OH"]}, "checks_against_measurements": ["On 24 measured vertical ionisation energies of transition metals' compounds (d⁰ and d¹⁰ halides and oxides, metallocenes and two carbonyls), ωB97M-V is off by a mean of 0.22 eV (2.3%), which passes the limit of 5% that was set beforehand, as do its trends. It had no case like this one, so this counts as unchecked.", "On 23 measured adiabatic ionisation energies of transition metals' compounds (small oxides, carbonyls, Cp compounds and three monofluorides), ωB97M-V is off by a mean of 0.22 eV (2.9%), which passes the limit of 5% that was set beforehand, as do its trends. It had no case like this one, so this counts as unchecked.", "On 36 measured adiabatic electron affinities of transition metals' compounds (mostly oxides and carbonyls, with only two halides), ωB97M-V is off by a mean of 0.20 eV (9.8%), which passes the limit of 12% that was set beforehand, as do its trends. It had no case like this one, so this counts as unchecked.", "On 14 measured vertical detachment energies (two thirds of them of metal halides' closed-shell anions), ωB97M-V is off by a mean of 0.13 eV (2.7%), but that is too few to judge. It gave no value for 1 more. Its mean signed error is -2.0%, and its largest is 0.22 eV. Its differences between related molecules are 17% off, and 5 of the 5 that are clearly not zero have the right sign. The other methods' mean errors are PBE0-D3(BJ) 11.1% on 14, r²SCAN-D4 15.0% on 14, B2GP-PLYP-D3(BJ) 5.4% on 14, CCSD(T) 1.2% on 14.", "On 16 measured thresholds of dissociative ionisation (of halomethanes, three hydrides and three carbonyls), ωB97M-V is off by a mean of 0.25 eV (2.1%), which passes the limit of 3% that was set beforehand, as do its trends. It had no case like this one, so this counts as unchecked.", "Vertical affinities and the other thresholds have no check of their own."], "check_of_the_search": "120 of these molecules, of up to 25 atoms, were drawn at random and calculated again from other starts, with twice the search. Of 63 main-group ones, 59 kept their ionisation energies and adiabatic affinity within 0.05 eV (about 0.5% of an ionisation energy), and in 1 a value changed by over 0.2 eV or only one search found the ion. Of 57 with a transition metal, 54 kept their ionisation energies and adiabatic affinity within 0.05 eV (about 0.5% of an ionisation energy), and in none a value changed by over 0.2 eV or only one search found the ion.", "check_in_a_second_code": "Psi4 1.11 repeated ωB97M-V's single points for 56 small molecules drawn at random, from its own first guess and with no search for the electronic state. Of 99 adiabatic ionisation energies and affinities, 88 agree within 0.02 eV (about 0.2% of an ionisation energy, or 1% of an affinity), and 9 differ by over 0.1 eV. In 8 of those Psi4's total energies are the higher, as they would be if it stopped in a higher state. The median difference is 0.3 meV. ", "doubts": ["Some of these results are doubtful; see the notes after them."], "ionisation": {"vertical_ionisation_energy": {"eV": {"ωB97M-V": 8.43, "PBE0-D3(BJ)": 8.35, "r²SCAN-D4": 8.3, "B2GP-PLYP-D3(BJ)": 8.72, "CCSD(T)": 8.69}, "agreement": "They agree on its sign, and span 0.42 eV (5% of ωB97M-V's).", "of_which_eV": {"spin–orbit": 0.0}}, "adiabatic_ionisation_energy": {"eV": {"ωB97M-V": 8.23, "PBE0-D3(BJ)": 8.17, "r²SCAN-D4": 8.13, "B2GP-PLYP-D3(BJ)": 8.41, "CCSD(T)": 8.47}, "agreement": "They agree on its sign, and span 0.34 eV (4% of ωB97M-V's).", "of_which_eV": {"zero-point": 0.01, "spin–orbit": -0.01}}, "the_ion's_relaxation_from_the_neutral's_structure_in_ωB97M-V_eV": -0.2, "the_orbital_that_is_emptied_in_ωB97M-V": {"percent_on": {"O 2p": 48, "Pd 4d": 37, "C 2p": 7, "beyond the free atoms' filled and partly filled shells": 5}, "rms_radius_Å": 1.5, "without_that_electron_it_is_a": "doublet"}}, "attachment": {"vertical_electron_affinity": {"eV": {"ωB97M-V": 0.46, "PBE0-D3(BJ)": 0.44, "r²SCAN-D4": 0.43, "B2GP-PLYP-D3(BJ)": 0.36, "CCSD(T)": 0.42}, "agreement": "They agree on its sign, and span 0.10 eV (22% of ωB97M-V's).", "of_which_eV": {"spin–orbit": 0.0}}, "adiabatic_electron_affinity": {"eV": {"ωB97M-V": 1.04, "PBE0-D3(BJ)": 0.95, "r²SCAN-D4": 0.9, "B2GP-PLYP-D3(BJ)": 0.78, "CCSD(T)": 0.9}, "agreement": "They agree on its sign, and span 0.26 eV (25% of ωB97M-V's).", "of_which_eV": {"zero-point": 0.12, "spin–orbit": 0.0}}, "anion's_vertical_detachment_energy": {"eV": {"ωB97M-V": 1.39, "PBE0-D3(BJ)": 1.3, "r²SCAN-D4": 1.19, "B2GP-PLYP-D3(BJ)": 1.08, "CCSD(T)": 1.21}, "agreement": "They agree on its sign, and span 0.31 eV (22% of ωB97M-V's).", "of_which_eV": {"spin–orbit": 0.0}}, "the_ion's_relaxation_from_the_neutral's_structure_in_ωB97M-V_eV": -0.46, "the_extra_electron's_orbital_in_the_relaxed_anion_in_ωB97M-V": {"percent_on": {"C 2p": 50, "Pd 4d": 37, "O 2p": 8}, "rms_radius_Å": 2.0, "without_that_electron_it_is_a": "singlet"}}, "breaking": {"a_threshold_is": "The least energy that an electron has to bring, for two parts at rest in their lowest forms. An ion can appear later than that, since no barrier or rate of breaking is calculated, and attachment happens only at the molecule's resonances, which aren't calculated either. A negative threshold means that the step gives out energy. To break a bond into neutrals or an ion pair, an electron usually has to excite the molecule first, which can take several eV more than the energy given. Only the breaks that are listed were calculated, and another, such as one within a ligand or the loss of H2 or HX, may need less.", "breaks": [{"parts": [{"species": "Pd(OH)", "name": "hydroxopalladium", "spins": {"Pd(OH)": "doublet", "Pd(OH)⁺": "triplet", "Pd(OH)⁻": "singlet"}, "in_ωB97M-V_eV": {"adiabatic ionisation energy": 8.95, "adiabatic electron affinity": 1.18}}, {"species": "allyl", "name": "allyl radical", "spins": {"allyl": "doublet", "allyl⁺": "singlet", "allyl⁻": "singlet"}, "in_ωB97M-V_eV": {"adiabatic ionisation energy": 8.01, "adiabatic electron affinity": 0.49}}], "thresholds": [{"bond dissociation energy at 0 K": "Pd(allyl)(OH) → Pd(OH) + allyl", "eV": {"ωB97M-V": 2.51, "PBE0-D3(BJ)": 2.68, "r²SCAN-D4": 2.96, "B2GP-PLYP-D3(BJ)": 3.08, "CCSD(T)": 3.05}, "agreement": "They agree on its sign, and span 0.57 eV (23% of ωB97M-V's).", "of_which_eV": {"zero-point": -0.18, "spin–orbit": -0.04}}, {"dissociative ionisation": "e⁻ + Pd(allyl)(OH) → Pd(OH)⁺ + allyl + 2 e⁻", "eV": {"ωB97M-V": 11.46, "PBE0-D3(BJ)": 11.52, "r²SCAN-D4": 11.7, "B2GP-PLYP-D3(BJ)": 12.26, "CCSD(T)": 12.06}, "agreement": "They agree on its sign, and span 0.80 eV (7% of ωB97M-V's).", "of_which_eV": {"zero-point": -0.19, "spin–orbit": -0.02}, "dissociation_energy_of_Pd(allyl)(OH)⁺_into_these_in_ωB97M-V_eV": 3.23}, {"dissociative ionisation": "e⁻ + Pd(allyl)(OH) → Pd(OH) + allyl⁺ + 2 e⁻", "eV": {"ωB97M-V": 10.52, "PBE0-D3(BJ)": 10.86, "r²SCAN-D4": 11.26, "B2GP-PLYP-D3(BJ)": 11.05, "CCSD(T)": 11.14}, "agreement": "They agree on its sign, and span 0.74 eV (7% of ωB97M-V's).", "of_which_eV": {"zero-point": -0.11, "spin–orbit": -0.04}, "dissociation_energy_of_Pd(allyl)(OH)⁺_into_these_in_ωB97M-V_eV": 2.29}, {"dissociative attachment": "e⁻ + Pd(allyl)(OH) → Pd(OH)⁻ + allyl", "eV": {"ωB97M-V": 1.32, "PBE0-D3(BJ)": 1.44, "r²SCAN-D4": 1.53, "B2GP-PLYP-D3(BJ)": 1.54, "CCSD(T)": 1.55}, "agreement": "They agree on its sign, and span 0.23 eV (17% of ωB97M-V's).", "of_which_eV": {"zero-point": -0.19, "spin–orbit": -0.02}, "dissociation_energy_of_Pd(allyl)(OH)⁻_into_these_in_ωB97M-V_eV": 2.36}, {"dissociative attachment": "e⁻ + Pd(allyl)(OH) → Pd(OH) + allyl⁻", "eV": {"ωB97M-V": 2.02, "PBE0-D3(BJ)": 2.28, "r²SCAN-D4": 2.62, "B2GP-PLYP-D3(BJ)": 2.62, "CCSD(T)": 2.58}, "agreement": "They agree on its sign, and span 0.60 eV (30% of ωB97M-V's).", "of_which_eV": {"zero-point": -0.25, "spin–orbit": -0.04}, "dissociation_energy_of_Pd(allyl)(OH)⁻_into_these_in_ωB97M-V_eV": 3.06}, {"ion pair": "e⁻ + Pd(allyl)(OH) → Pd(OH)⁻ + allyl⁺ + e⁻", "eV": {"ωB97M-V": 9.33, "PBE0-D3(BJ)": 9.63, "r²SCAN-D4": 9.83, "B2GP-PLYP-D3(BJ)": 9.51, "CCSD(T)": 9.64}, "agreement": "They agree on its sign, and span 0.50 eV (5% of ωB97M-V's).", "of_which_eV": {"zero-point": -0.13, "spin–orbit": -0.02}}]}, {"parts": [{"species": "Pd(allyl)", "name": "(allyl)palladium", "spins": {"Pd(allyl)": "doublet", "Pd(allyl)⁺": "singlet", "Pd(allyl)⁻": "singlet"}, "in_ωB97M-V_eV": {"adiabatic ionisation energy": 6.33, "adiabatic electron affinity, to Pd(allyl)⁻ (rearranged)": 0.8}, "notes": ["Pd(allyl)⁻ has 1 stretched or broken Pd–C bond (3.87 Å).", "In the search's def2-SVP, the lowest form with the neutral's bonds is a singlet 0.5 eV higher, which may not be a minimum."]}, {"species": "OH", "name": "hydroxyl radical", "spins": {"OH": "doublet", "OH⁺": "triplet", "OH⁻": "singlet"}, "in_ωB97M-V_eV": {"adiabatic ionisation energy": 12.98, "adiabatic electron affinity": 1.7}}], "thresholds": [{"bond dissociation energy at 0 K": "Pd(allyl)(OH) → Pd(allyl) + OH", "eV": {"ωB97M-V": 3.23, "PBE0-D3(BJ)": 3.29, "r²SCAN-D4": 3.59, "B2GP-PLYP-D3(BJ)": 3.51, "CCSD(T)": 3.62}, "agreement": "They agree on its sign, and span 0.39 eV (12% of ωB97M-V's).", "of_which_eV": {"zero-point": -0.2, "spin–orbit": 0.01}}, {"dissociative ionisation": "e⁻ + Pd(allyl)(OH) → Pd(allyl)⁺ + OH + 2 e⁻", "eV": {"ωB97M-V": 9.56, "PBE0-D3(BJ)": 9.65, "r²SCAN-D4": 9.94, "B2GP-PLYP-D3(BJ)": 9.74, "CCSD(T)": 9.86}, "agreement": "They agree on its sign, and span 0.38 eV (4% of ωB97M-V's).", "of_which_eV": {"zero-point": -0.13, "spin–orbit": 0.01}, "dissociation_energy_of_Pd(allyl)(OH)⁺_into_these_in_ωB97M-V_eV": 1.32}, {"dissociative ionisation": "e⁻ + Pd(allyl)(OH) → Pd(allyl) + OH⁺ + 2 e⁻", "eV": {"ωB97M-V": 16.2, "PBE0-D3(BJ)": 16.25, "r²SCAN-D4": 16.58, "B2GP-PLYP-D3(BJ)": 16.44, "CCSD(T)": 16.55}, "agreement": "They agree on its sign, and span 0.38 eV (2% of ωB97M-V's).", "of_which_eV": {"zero-point": -0.24, "spin–orbit": 0.01}, "dissociation_energy_of_Pd(allyl)(OH)⁺_into_these_in_ωB97M-V_eV": 7.97}, {"dissociative attachment": "e⁻ + Pd(allyl)(OH) → Pd(allyl)⁻ (rearranged) + OH", "eV": {"ωB97M-V": 2.43, "PBE0-D3(BJ)": 2.39, "r²SCAN-D4": 2.6, "B2GP-PLYP-D3(BJ)": 2.46, "CCSD(T)": 2.53}, "agreement": "They agree on its sign, and span 0.21 eV (9% of ωB97M-V's).", "of_which_eV": {"zero-point": -0.23, "spin–orbit": 0.01}, "dissociation_energy_of_Pd(allyl)(OH)⁻_into_these_in_ωB97M-V_eV": 3.47}, {"dissociative attachment": "e⁻ + Pd(allyl)(OH) → Pd(allyl) + OH⁻", "eV": {"ωB97M-V": 1.52, "PBE0-D3(BJ)": 1.72, "r²SCAN-D4": 1.97, "B2GP-PLYP-D3(BJ)": 1.78, "CCSD(T)": 1.84}, "agreement": "They agree on its sign, and span 0.45 eV (30% of ωB97M-V's).", "of_which_eV": {"zero-point": -0.2, "spin–orbit": 0.01}, "dissociation_energy_of_Pd(allyl)(OH)⁻_into_these_in_ωB97M-V_eV": 2.56}, {"ion pair": "e⁻ + Pd(allyl)(OH) → Pd(allyl)⁺ + OH⁻ + e⁻", "eV": {"ωB97M-V": 7.85, "PBE0-D3(BJ)": 8.07, "r²SCAN-D4": 8.33, "B2GP-PLYP-D3(BJ)": 8.0, "CCSD(T)": 8.08}, "agreement": "They agree on its sign, and span 0.48 eV (6% of ωB97M-V's).", "of_which_eV": {"zero-point": -0.13, "spin–orbit": 0.01}}]}], "notes": ["In ωB97M-V the lowest dissociative ionisation here is e⁻ + Pd(allyl)(OH) → Pd(allyl)⁺ + OH + 2 e⁻, at 9.56 eV. It's the lowest in the other methods too.", "In ωB97M-V the lowest dissociative attachment here is e⁻ + Pd(allyl)(OH) → Pd(OH)⁻ + allyl, at 1.32 eV. It's the lowest in the other methods too."]}, "structures": [{"species": "Pd(allyl)(OH)", "spin": "singlet", "in_ωB97X-D3(BJ)": {"parts": [{"part": "Pd", "count": 1, "Hirshfeld_charge_e": 0.57}, {"part": "allyl", "count": 1, "distances_Å": {"Pd–C": [2.051, 2.086, 2.136]}, "Hirshfeld_charge_e": -0.14}, {"part": "OH", "count": 1, "distances_Å": {"Pd–O": 1.938}, "Hirshfeld_charge_e": -0.43}], "angles_degrees": {"O–Pd–allyl": [159]}, "zero_point_energy_eV": 2.307, "atoms_Å": "Pd 0.000 0.000 0.000; C 0.656 1.841 0.623; C 0.650 1.813 -0.801; C 1.398 0.798 -1.404; H -0.075 2.450 1.143; H 1.581 1.660 1.164; H -0.114 2.344 -1.359; H 2.341 0.475 -0.974; H 1.256 0.581 -2.457; O -1.039 -1.188 1.124; H -0.599 -1.520 1.910"}}, {"species": "Pd(allyl)(OH)⁺", "spin": "doublet", "⟨S²⟩_in_ωB97M-V": 0.75, "spins_relaxed": ["doublet", "quartet"], "starts_relaxed": {"by the learned potential": 32, "by DFT": 4}, "in_ωB97X-D3(BJ)": {"parts": [{"part": "Pd", "count": 1, "Hirshfeld_charge_e": 0.82, "Hirshfeld_spin": 0.65}, {"part": "allyl", "count": 1, "distances_Å": {"Pd–C": [2.146, 2.149, 2.192]}, "Hirshfeld_charge_e": 0.35, "Hirshfeld_spin": 0.02}, {"part": "OH", "count": 1, "distances_Å": {"Pd–O": 1.864}, "Hirshfeld_charge_e": -0.17, "Hirshfeld_spin": 0.33}], "angles_degrees": {"O–Pd–allyl": [178]}, "zero_point_energy_eV": 2.315, "atoms_Å": "Pd 0.000 0.000 0.000; C 1.810 1.133 0.221; C 1.001 1.823 -0.693; C 0.557 1.062 -1.783; H 1.979 1.530 1.217; H 2.505 0.371 -0.131; H 0.507 2.749 -0.417; H 1.202 0.296 -2.214; H -0.276 1.401 -2.390; O -1.143 -1.254 0.771; H -0.987 -2.208 0.714"}}, {"species": "Pd(allyl)(OH)⁻", "spin": "doublet", "⟨S²⟩_in_ωB97M-V": 0.76, "starts_relaxed": {"by the learned potential": 28, "by DFT": 2}, "in_ωB97X-D3(BJ)": {"parts": [{"part": "Pd", "count": 1, "Hirshfeld_charge_e": 0.34, "Hirshfeld_spin": 0.58}, {"part": "allyl", "count": 1, "distances_Å": {"Pd–C": [2.097, 2.221, 2.311]}, "Hirshfeld_charge_e": -0.74, "Hirshfeld_spin": 0.35}, {"part": "OH", "count": 1, "distances_Å": {"Pd–O": 2.051}, "Hirshfeld_charge_e": -0.6, "Hirshfeld_spin": 0.07}], "angles_degrees": {"O–Pd–allyl": [170]}, "zero_point_energy_eV": 2.192, "atoms_Å": "Pd 0.000 0.000 0.000; C 0.811 2.130 0.382; C 0.763 1.701 -0.958; C 1.523 0.634 -1.488; H 0.142 2.915 0.718; H 1.685 1.939 0.999; H 0.003 2.146 -1.600; H 2.475 0.362 -1.041; H 1.400 0.370 -2.533; O -1.064 -1.418 1.031; H -0.544 -1.710 1.784"}}], "notes_on_the_results": {"doubts": ["ωB97M-V is 0.62 eV from CCSD(T) for e⁻ + Pd(allyl)(OH) → Pd(OH) + allyl⁺ + 2 e⁻ (and over 0.35 eV for 4 more thresholds), so the main value is unsure.", "CCSD(T) is unsure, since its triples move it by 0.62 eV for e⁻ + Pd(allyl)(OH) → Pd(OH)⁺ + allyl + 2 e⁻."]}, "run_times": ["ωB97X-D3(BJ) relaxations of a neutral species, with its vibrations, and its single points in four functionals and with spin–orbit coupling, and its ions at that structure, its Hartree–Fock orbitals and its dipole in small fields, in PySCF (11 atoms): 644 s on 8 vCPUs (AMD EPYC).", "CCSD(T) in a quadruple-zeta basis, in PySCF, 12 runs (9 to 11 atoms): 86 to 2,503 s each on 16 vCPUs (AMD EPYC, Intel Xeon).", "search over the ions' shapes, conformers and spins, with the learned potential OrbMol-v2, 4 runs (3 to 11 atoms): 15 to 54 s each on 4 vCPUs (AMD EPYC).", "ωB97X-D3(BJ) relaxations of a cation, with its vibrations, and its single points in four functionals and with spin–orbit coupling, in PySCF (11 atoms): 550 s on 8 vCPUs (AMD EPYC).", "ωB97X-D3(BJ) relaxations of an anion, with its vibrations, and its single points in four functionals and with spin–orbit coupling, in PySCF (11 atoms): 755 s on 8 vCPUs (AMD EPYC).", "search over shapes, conformers and spins, with the learned potential OrbMol-v2 (3 atoms): 10 s on 4 vCPUs (AMD EPYC).", "ωB97X-D3(BJ) relaxations of a neutral species, with its vibrations, and its single points in four functionals and with spin–orbit coupling, and its ions at that structure, its Hartree–Fock orbitals and its dipole in small fields, in PySCF, 4 runs (2 to 9 atoms): 21 to 984 s each on 4 vCPUs (AMD EPYC).", "CCSD(T) in a quadruple-zeta basis, in PySCF, 3 runs (3 atoms): 114 to 140 s each on 8 vCPUs (AMD EPYC).", "ωB97X-D3(BJ) relaxations of a cation, with its vibrations, and its single points in four functionals and with spin–orbit coupling, in PySCF, 4 runs (2 to 9 atoms): 16 to 402 s each on 4 vCPUs (AMD EPYC).", "ωB97X-D3(BJ) relaxations of an anion, with its vibrations, and its single points in four functionals and with spin–orbit coupling, in PySCF, 4 runs (2 to 9 atoms): 16 to 1,003 s each on 4 vCPUs (AMD EPYC, Intel Xeon).", "CCSD(T) in a quadruple-zeta basis, in PySCF, 6 runs (2 to 8 atoms): 8 to 119 s each on 4 vCPUs (AMD EPYC)."]}